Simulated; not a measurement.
{"formula": "RhSnSb", "space_group": "P2_1/c", "property": "band gap", "method": {"name": "HSE06, without phonons or spin–orbit coupling, but for the values that name the coupling", "program": "dft", "known_error": "In our tests HSE06 closed several narrow gaps, of up to 0.3 eV, and an optical one of 0.75 eV. A zero can also be false where the real crystal has a lower symmetry."}, "values": {"band_gap_eV": 0.0, "band_gap_with_spin_orbit_eV": 0.0}, "structure": {"cell": {"a": 6.383, "b": 6.645, "c": 6.922, "beta": 117.43}, "sites": [["Rh", "4e", 0.2425, 0.0074, 0.4974], ["Sn", "4e", 0.3449, 0.6486, 0.6908], ["Sb", "4e", 0.1597, 0.1275, 0.8195]], "relaxed_in": "r²SCAN", "starting_structure": "a calculated one from the Alexandria database"}, "ground_state": {"method": "r²SCAN", "program": "dft", "energy_above_hull_meV_per_atom": 69, "band_gap_eV": 0.0, "band_gap_with_spin_orbit_eV": 0.0, "magnetic_order": "none"}, "notes_on_the_results": {"notes": ["When HSE06 is made self-consistent with spin–orbit coupling, there is still no gap."]}, "run_times": {"this_property": ["HSE06 single point with band energies (12 atoms, 72 k-points, bands at 13 k-points): 46 s on 16 vCPUs (AMD EPYC).", "r²SCAN+SOC single point with band energies (12 atoms, 120 k-points, with a search for the band edges over many further k-points): 44 s on 16 vCPUs (Intel Xeon).", "HSE06+SOC single point with band energies (12 atoms, 72 k-points, bands at 4 k-points): 17 min on 32 vCPUs (Intel Xeon).", "Together these used 9.7 vCPU-hours."]}}